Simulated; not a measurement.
{"material": "monolayer phosphorene on Ta(111)", "family": "contacts to monolayer semiconductors", "design": {"channel": "phosphorene", "contact": "Ta", "face": "(111)"}, "system": "monolayer phosphorene on Ta(111)", "channel": "phosphorene", "contact": "Ta", "contact_structure": "bcc", "contact_face": "(111)", "method": "One unstrained sheet on a slab of the contact, relaxed in r²SCAN+rVV10 by our DFT code, with 0.1 eV of Gaussian smearing, from a structure that the learned potential PET-MAD had chosen and relaxed. The free sheet's HSE06 band edges, with spin–orbit shifts from r²SCAN in VASP, are placed by the electrostatic potential at the sheet's innermost atoms. The values are the cells' weighted mean.", "check_against_measurements": {"summary": "Against published spectra of 18 monolayers on clean conductors (such as those of Bruix et al.), hole barriers were 0.20 eV off (root mean square, and 0.64 at worst), and the change from one channel to another 0.13 eV off, while three monolayer transistors' electron barriers (Xing et al. and Liu et al.) were 0.16 to 0.63 eV under the calculated ones. The change from one contact to another is much less sure: in those spectra it was 0.23 eV off, no better than predicting no change (0.20), and in devices, mostly of thicker flakes that were calculated as one sheet, it was 0.34 eV off against 0.42, a gain that rests on one laboratory's series, with only 5 of 14 large calculated changes measured at half their size or more. One more measured contact gave no result, as its relaxation didn't settle. A later comparison, with one spectrum each of MoSSe, WSSe, PtTe₂, phosphorene, arsenene and PbI₂ (such as that of Sakano et al.), was worse: their hole barriers were 0.38 eV off (0.73 for phosphorene), and a change of channel 0.41 eV, against 0.73 for predicting none. Beyond those, only the dichalcogenides of Mo and W, PtSe₂, InSe and GaSe were compared. The other properties, the metallic compounds and most of the other contacts weren't.", "properties": {"electron barrier": {"bar": "missed, with an error of 0.23 eV in a change of contact in spectra, against 0.20 for predicting no change, though it met the bar in devices and, over all the spectra, for a change of channel", "least_change_taken_as_resolved": "0.45 eV"}, "hole barrier": {"bar": "missed, with an error of 0.23 eV in a change of contact in spectra, against 0.20 for predicting no change, though it met the bar in devices and, over all the spectra, for a change of channel", "least_change_taken_as_resolved": "0.45 eV"}}, "failed": {"a barrier's change between two contacts, against spectra": "an error in a change of 0.23 eV, against a bar of 0.40 and 0.20 for predicting no change, though it beat that against devices"}}, "limits": "This is an ideal, clean and static contact to an undoped sheet, unlike a metal that is evaporated straight onto one. The free sheet's edges are moved rigidly, which leaves out the contact's screening of the gap and the mixing of their states. Barriers read from transistors can be far lower. Only pure Fe, Co and Ni have spin, and no charge density wave is looked for, though a contact's free top layer can relax into one. The sheet can shift one thin slab's work function by up to about 0.3 eV.", "caution": "Some of these results are doubtful; see the notes after them.", "definitions": "The electron barrier is the sheet's conduction edge less the Fermi level, and the hole barrier the Fermi level less its valence edge. The spacing is between the two facing planes of atoms. The work of separation parts the two without letting either relax.", "free_sheet": {"structure": "black phosphorus", "lattice_A": [3.287, 4.587], "ionisation_energy_eV": 5.432, "electron_affinity_eV": 3.915}, "values": {"electron_barrier_eV": 0.954, "hole_barrier_eV": 0.563, "work_function_of_slab_underside_eV": 3.917, "vacuum_level_change_on_adding_sheet_eV": 0.982, "rigid_work_of_separation_J_per_m2": 6.024, "spacing_between_outer_planes_A": 1.423}, "cells": [{"contact_thickness": "8 planes", "contact_strains": [0.0178, -0.016], "area_A2": 75.37, "weight": 0.5, "values": {"electron_barrier_eV": 0.95, "hole_barrier_eV": 0.567, "work_function_of_slab_underside_eV": 3.928, "vacuum_level_change_on_adding_sheet_eV": 0.964, "rigid_work_of_separation_J_per_m2": 6.072, "spacing_between_outer_planes_A": 1.425}, "largest_force_eV_per_A": 0.013, "structure_from_learned_potential": {"cell_A": [[0.0, 4.587, 0.0], [-16.433, 0.0, 0.0], [0.0, 0.0, 24.57]], "symbols": ["P", "P", "P", "P", "P", "P", "P", "P", "P", "P", "P", "P", "P", "P", "P", "P", "P", "P", "P", "P", "Ta", "Ta", "Ta", "Ta", "Ta", "Ta", "Ta", "Ta", "Ta", "Ta", "Ta", "Ta", "Ta", "Ta", "Ta", "Ta", "Ta", "Ta", "Ta", "Ta", "Ta", "Ta", "Ta", "Ta", "Ta", "Ta", "Ta", "Ta", "Ta", "Ta", "Ta", "Ta"], "positions_A": [[-22.033, 4.067, 16.809], [-20.246, 5.182, 17.386], [-19.343, 6.617, 15.84], [-22.366, 8.029, 14.634], [-18.838, 3.537, 17.57], [-17.058, 4.84, 17.522], [-17.32, 5.806, 15.495], [-19.254, 9.023, 13.851], [-15.301, 3.574, 17.206], [-13.917, 5.199, 16.683], [-14.453, 5.906, 14.534], [-15.908, 7.454, 15.12], [-12.126, 3.993, 16.366], [-10.572, 5.549, 16.75], [-10.253, 5.809, 14.488], [-11.942, 8.947, 14.082], [-8.925, 4.174, 17.228], [-7.159, 5.565, 17.234], [-7.312, 6.358, 15.131], [-8.922, 7.785, 15.175], [-12.351, 2.126, 13.309], [-8.078, 0.113, 13.378], [-4.018, 2.214, 13.502], [-0.089, 0.026, 13.414], [-13.788, 4.543, 12.396], [-9.535, 2.364, 12.387], [-5.383, 4.556, 12.43], [-1.424, 2.327, 12.477], [-15.064, 2.293, 11.474], [-10.956, 4.586, 11.474], [-6.847, 2.293, 11.474], [-2.739, 0.0, 11.474], [0.0, 0.0, 10.539], [-12.325, 2.293, 10.539], [-8.217, 0.0, 10.539], [-4.108, 2.293, 10.539], [-1.369, 2.293, 9.615], [-13.694, 0.0, 9.615], [-9.586, 2.293, 9.615], [-5.478, 0.0, 9.615], [-2.739, 4.586, 8.497], [-15.064, 2.293, 8.497], [-10.956, 4.586, 8.497], [-6.847, 2.293, 8.497], [-4.108, 2.293, 7.759], [-16.433, 0.0, 7.759], [-12.325, 2.293, 7.759], [-8.217, 0.0, 7.759], [-5.478, 0.0, 7.0], [-1.369, 2.293, 7.0], [-13.694, 0.0, 7.0], [-9.586, 2.293, 7.0]]}, "structure_after_dft": {"cell_A": [[0.0, 4.587, 0.0], [-16.433, 0.0, 0.0], [0.0, 0.0, 24.57]], "symbols": ["P", "P", "P", "P", "P", "P", "P", "P", "P", "P", "P", "P", "P", "P", "P", "P", "P", "P", "P", "P", "Ta", "Ta", "Ta", "Ta", "Ta", "Ta", "Ta", "Ta", "Ta", "Ta", "Ta", "Ta", "Ta", "Ta", "Ta", "Ta", "Ta", "Ta", "Ta", "Ta", "Ta", "Ta", "Ta", "Ta", "Ta", "Ta", "Ta", "Ta", "Ta", "Ta", "Ta", "Ta"], "positions_A": [[-22.048, 4.093, 16.809], [-20.248, 5.223, 17.355], [-19.358, 6.653, 15.795], [-22.344, 8.032, 14.64], [-18.842, 3.536, 17.516], [-17.063, 4.875, 17.468], [-17.329, 5.824, 15.449], [-19.214, 9.072, 13.833], [-15.329, 3.579, 17.14], [-13.933, 5.228, 16.69], [-14.439, 5.953, 14.498], [-15.948, 7.486, 15.016], [-12.132, 4.023, 16.413], [-10.562, 5.585, 16.794], [-10.278, 5.799, 14.493], [-11.893, 8.872, 14.097], [-8.897, 4.197, 17.219], [-7.157, 5.626, 17.214], [-7.346, 6.392, 15.097], [-8.93, 7.84, 15.171], [-12.328, 2.066, 13.281], [-8.055, 0.159, 13.371], [-4.023, 2.246, 13.503], [-0.085, 0.087, 13.38], [-13.794, 4.506, 12.436], [-9.531, 2.388, 12.396], [-5.382, 4.594, 12.414], [-1.416, 2.355, 12.479], [-15.064, 2.293, 11.443], [-10.956, 4.586, 11.443], [-6.847, 2.293, 11.443], [-2.739, 0.0, 11.443], [0.0, 0.0, 10.54], [-12.325, 2.293, 10.54], [-8.217, 0.0, 10.54], [-4.108, 2.293, 10.54], [-1.369, 2.293, 9.653], [-13.694, 0.0, 9.653], [-9.586, 2.293, 9.653], [-5.478, 0.0, 9.653], [-2.739, 4.586, 8.533], [-15.064, 2.293, 8.533], [-10.956, 4.586, 8.533], [-6.847, 2.293, 8.533], [-4.108, 2.293, 7.751], [-16.433, 0.0, 7.751], [-12.325, 2.293, 7.751], [-8.217, 0.0, 7.751], [-5.478, 0.0, 7.051], [-1.369, 2.293, 7.051], [-13.694, 0.0, 7.051], [-9.586, 2.293, 7.051]]}}, {"contact_thickness": "9 planes", "contact_strains": [0.0178, -0.016], "area_A2": 75.37, "weight": 0.5, "values": {"electron_barrier_eV": 0.958, "hole_barrier_eV": 0.56, "work_function_of_slab_underside_eV": 3.906, "vacuum_level_change_on_adding_sheet_eV": 0.999, "rigid_work_of_separation_J_per_m2": 5.975, "spacing_between_outer_planes_A": 1.421}, "largest_force_eV_per_A": 0.008, "structure_from_learned_potential": {"cell_A": [[0.0, 4.587, 0.0], [-16.433, 0.0, 0.0], [0.0, 0.0, 25.543]], "symbols": ["P", "P", "P", "P", "P", "P", "P", "P", "P", "P", "P", "P", "P", "P", "P", "P", "P", "P", "P", "P", "Ta", "Ta", "Ta", "Ta", "Ta", "Ta", "Ta", "Ta", "Ta", "Ta", "Ta", "Ta", "Ta", "Ta", "Ta", "Ta", "Ta", "Ta", "Ta", "Ta", "Ta", "Ta", "Ta", "Ta", "Ta", "Ta", "Ta", "Ta", "Ta", "Ta", "Ta", "Ta", "Ta", "Ta", "Ta", "Ta"], "positions_A": [[-13.805, 4.073, 17.766], [-12.021, 5.189, 18.354], [-11.115, 6.626, 16.811], [-14.143, 8.042, 15.586], [-10.612, 3.544, 18.543], [-8.826, 4.843, 18.497], [-9.096, 5.806, 16.475], [-11.022, 9.031, 14.805], [-7.07, 3.576, 18.165], [-5.69, 5.198, 17.627], [-6.238, 5.907, 15.477], [-7.688, 7.454, 16.084], [-3.902, 3.989, 17.309], [-2.352, 5.542, 17.714], [-2.015, 5.842, 15.453], [-3.715, 8.957, 15.03], [-0.704, 4.172, 18.194], [1.065, 5.565, 18.198], [0.918, 6.365, 16.097], [-0.7, 7.784, 16.141], [-12.226, 2.218, 14.469], [-8.311, 0.028, 14.388], [-4.126, 2.13, 14.282], [0.15, 0.119, 14.35], [-13.591, 4.559, 13.373], [-9.64, 2.329, 13.424], [-5.57, 4.543, 13.341], [-1.31, 2.365, 13.318], [-15.064, 2.293, 12.43], [-10.956, 4.586, 12.43], [-6.847, 2.293, 12.43], [-2.739, 0.0, 12.43], [0.0, 0.0, 11.516], [-12.325, 2.293, 11.516], [-8.217, 0.0, 11.516], [-4.108, 2.293, 11.516], [-1.369, 2.293, 10.523], [-13.694, 0.0, 10.523], [-9.586, 2.293, 10.523], [-5.478, 0.0, 10.523], [-2.739, 4.586, 9.606], [-15.064, 2.293, 9.606], [-10.956, 4.586, 9.606], [-6.847, 2.293, 9.606], [-4.108, 2.293, 8.501], [-16.433, 0.0, 8.501], [-12.325, 2.293, 8.501], [-8.217, 0.0, 8.501], [-5.478, 0.0, 7.753], [-1.369, 2.293, 7.753], [-13.694, 0.0, 7.753], [-9.586, 2.293, 7.753], [-6.847, 2.293, 7.0], [-2.739, 0.0, 7.0], [-15.064, 2.293, 7.0], [-10.956, 0.0, 7.0]]}, "structure_after_dft": {"cell_A": [[0.0, 4.587, 0.0], [-16.433, 0.0, 0.0], [0.0, 0.0, 25.543]], "symbols": ["P", "P", "P", "P", "P", "P", "P", "P", "P", "P", "P", "P", "P", "P", "P", "P", "P", "P", "P", "P", "Ta", "Ta", "Ta", "Ta", "Ta", "Ta", "Ta", "Ta", "Ta", "Ta", "Ta", "Ta", "Ta", "Ta", "Ta", "Ta", "Ta", "Ta", "Ta", "Ta", "Ta", "Ta", "Ta", "Ta", "Ta", "Ta", "Ta", "Ta", "Ta", "Ta", "Ta", "Ta", "Ta", "Ta", "Ta", "Ta"], "positions_A": [[-13.817, 4.091, 17.759], [-12.016, 5.213, 18.315], [-11.126, 6.641, 16.752], [-14.1, 8.019, 15.591], [-10.607, 3.527, 18.469], [-8.825, 4.864, 18.416], [-9.105, 5.809, 16.398], [-10.99, 9.052, 14.82], [-7.098, 3.557, 18.086], [-5.698, 5.2, 17.635], [-6.207, 5.934, 15.45], [-7.72, 7.47, 15.957], [-3.893, 3.997, 17.353], [-2.334, 5.567, 17.746], [-2.048, 5.812, 15.447], [-3.663, 8.882, 15.04], [-0.658, 4.193, 18.174], [1.076, 5.628, 18.157], [0.884, 6.388, 16.034], [-0.7, 7.839, 16.13], [-12.219, 2.228, 14.467], [-8.283, 0.085, 14.331], [-4.101, 2.072, 14.248], [0.171, 0.148, 14.315], [-13.592, 4.587, 13.366], [-9.617, 2.347, 13.431], [-5.564, 4.512, 13.371], [-1.313, 2.377, 13.326], [-15.064, 2.293, 12.437], [-10.956, 4.586, 12.437], [-6.847, 2.293, 12.437], [-2.739, 0.0, 12.437], [0.0, 0.0, 11.467], [-12.325, 2.293, 11.467], [-8.217, 0.0, 11.467], [-4.108, 2.293, 11.467], [-1.369, 2.293, 10.552], [-13.694, 0.0, 10.552], [-9.586, 2.293, 10.552], [-5.478, 0.0, 10.552], [-2.739, 4.586, 9.657], [-15.064, 2.293, 9.657], [-10.956, 4.586, 9.657], [-6.847, 2.293, 9.657], [-4.108, 2.293, 8.555], [-16.433, 0.0, 8.555], [-12.325, 2.293, 8.555], [-8.217, 0.0, 8.555], [-5.478, 0.0, 7.78], [-1.369, 2.293, 7.78], [-13.694, 0.0, 7.78], [-9.586, 2.293, 7.78], [-6.847, 2.293, 7.056], [-2.739, 0.0, 7.056], [-15.064, 2.293, 7.056], [-10.956, 0.0, 7.056]]}}], "notes_on_the_results": {"notes": ["in the first cell, the atoms of the sheet's lowest plane lie from 0.45 to 2.41 Å over the contact's top plane, and the barriers are means over places that differ by up to 0.43 eV", "in the second cell, the atoms of the sheet's lowest plane lie from 0.48 to 2.41 Å over the contact's top plane, and the barriers are means over places that differ by up to 0.41 eV", "a bond in the sheet has changed by over 10%, so the barriers only say where the free sheet's edges would lie"]}, "run_times": ["starting structure from the learned potential PET-MAD, 2 runs (52 to 56 atoms): 77 to 91 s each on 16 vCPUs (AMD EPYC).", "r²SCAN+rVV10 relaxation in our DFT code, 2 runs (52 to 56 atoms): 253 to 577 s each on 16 vCPUs (AMD EPYC, Intel Xeon).", "r²SCAN+rVV10 single point in our DFT code, 2 runs (52 to 56 atoms): 89 to 126 s each on 16 vCPUs (AMD EPYC, Intel Xeon).", "r²SCAN+rVV10 single points on the whole and its two parts in our DFT code, 2 runs (52 to 56 atoms): 143 to 155 s each on 16 vCPUs (AMD EPYC)."]}